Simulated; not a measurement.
{"formula": "SrCu2Sn2", "space_group": "I4/mmm", "property": "orbital make-up of the electronic states", "method": {"name": "r²SCAN, with Löwdin's projections of the states", "program": "our DFT code", "known_error": "In our tests on 61 crystals, our DFT code and VASP agreed within 0.05 eV on a centre and 1 point on a share nine times in ten, but another choice of orbitals often changes a share by 10 to 60% of itself, and typically moves a centre by 0.1 eV, or by 0.3 for an early metal's d and 0.7 for a metal's p."}, "notes": ["Our DFT code projects the states on free atoms' orbitals, made orthogonal by Löwdin's method, and our own script averages over energy, so counts and shares are approximate.", "A shell's centre is the mean energy of the middle 80% of its filled states, over all its element's atoms, and its marks are the means around their 10% and 90% points. Its count includes its share of the bonds, so a formally empty shell has one too.", "Energies are from the Fermi level, and states are counted down to −12 eV, or −17 for Sn 5s and Sn 5p. A shell may have gaps between its marks, so its centre is a mean and needn't be a level. Weight in a distant band can pull a mark far out, and the centre too.", "Densities of states are of both spins, and are converged to about 5%, except beside narrow peaks and in dips. Those at the Fermi level are averaged over about 0.1 eV, so beside a steep edge they take in its tail.", "The rest of the states lies in shells that aren't named, such as most elements' outer s, or in no orbital, as between the atoms. Most metals' empty p shells aren't projected on, so their neighbours' counts and shares take in part of that weight.", "The empty d shell of Sr is projected on for the shares, and not for the counts.", "The d shell of Sr is wide enough to take in part of the neighbours' states, so its weight at the Fermi level can be too high.", "These states are calculated without spin–orbit coupling, which would split Sn 5p."], "values": {"filled_shells": {"Cu 3d": {"electrons_per_atom": 9.8, "centre_eV": -3.16, "lower_mark_eV": -3.8, "upper_mark_eV": -2.4}, "Sn 5s": {"electrons_per_atom": 1.6, "centre_eV": -7.53, "lower_mark_eV": -9.3, "upper_mark_eV": -2.4}, "Sn 5p": {"electrons_per_atom": 3.4, "centre_eV": -2.61, "lower_mark_eV": -5.3, "upper_mark_eV": -0.5}}, "states_at_the_fermi_level_per_eV_per_atom": 0.31, "mean_states_per_eV_per_atom_in_ranges_from_the_fermi_level": {"−1.5 to 0 eV": 0.48, "−0.3 to 0 eV": 0.34, "0 to 0.3 eV": 0.31, "0 to 1.5 eV": 0.25}, "shares_at_the_fermi_level_percent": {"Sn 5p": 53, "Sr 4d": 20, "Cu 3d": 13, "Sn 5s": 5, "the rest": 9}, "states_at_the_fermi_level_per_eV_per_atom_of_its_element": {"Sr 4d": 0.31, "Cu 3d": 0.1, "Sn 5s": 0.042, "Sn 5p": 0.41}}, "structure": {"cell": {"a": 4.523, "c": 10.979}, "sites": [["Sr", "2a", 0, 0, 0], ["Cu", "4d", 0, 0.5, 0.25], ["Sn", "4e", 0, 0, 0.3674]], "relaxed_in": "r²SCAN", "starting_structure": "a calculated one from the Open Quantum Materials Database"}, "ground_state": {"method": "r²SCAN", "program": "our DFT code", "energy_above_hull_meV_per_atom": 25, "magnetic_order": "none"}, "notes_on_the_results": {"notes": ["Within 1.5 eV of the Fermi level the density of states, per eV and atom and averaged over about 0.1 eV, is highest (0.58) at −1.05 eV. It stays above half of that from −2.33 to +0.68 eV, which reaches beyond those 1.5 eV. Within 1.5 eV of the Fermi level it is lowest (0.14) at +1.25 eV.", "The remaining notes are on the crystal's structure and ground state.", "The crystal lies 25 meV per atom above another structure of this formula, one from the Materials Project in space group C2/m."]}, "run_times": {"this_property": ["Our DFT code, r²SCAN single point with density of states, 2 runs (5 atoms, 9×9×9 k-mesh, 16×16×16 k-mesh for the density of states): 62 to 67 s each on 4 vCPUs (Intel Xeon).", "Of these, the runs added for the analysis of the shells (methods run: r²SCAN) used 4.1 vCPU-minutes.", "Of these, the runs added for the analysis of the Fermi level (methods run: r²SCAN) used 4.5 vCPU-minutes.", "A calculation may also rest on runs that weren't added for it."]}}